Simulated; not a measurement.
{"formula": "LiMnVO4", "space_group": "Cmcm", "property": "relaxed structure and formation energy", "method": {"name": "r²SCAN+U (U = 1.7 eV on Mn and 1 eV on V)", "program": "dft", "known_error": "On oxides and halides with a U in our tests, it missed measured formation enthalpies by 0.03 eV per atom and volumes by 1% on average. Its competing phases and elements may have used any of our builds. Put on one zero, their energies agreed within 0.13 meV per atom in nine of ten, but about one magnetic run in fifty ended in another state."}, "notes": ["A learned potential took the relaxation's first steps, and DFT finished it. No distortion of lower symmetry was looked for, except any that an order of spins or orbitals brings, so the crystal may be unstable against one.", "The hull is built from a list of measured and predicted phases of these elements, in the same method. Most of those were relaxed by a learned potential and then loosely by DFT, which in a few left the potential's cell as it was.", "The energies of the metals with a U, and of O₂, F₂ and Cl₂, each have a shift that is fitted to measured formation enthalpies.", "A label such as O1 counts that element's sites, in the structure's order.", "The formation energy is relative to bcc Li, Mn's fitted energy, V's fitted energy and O₂'s fitted energy.", "Its gap is called direct or indirect in the zone of the magnetic cell, which is twice as large as the crystal's primitive cell and folds its bands.", "In our tests on oxides of divalent Mn or Ni, the gap in r²SCAN with a U was mostly too narrow, by up to 1.8 eV.", "r²SCAN+U can choose the wrong magnetic order, or give one to a crystal that really has none."], "structure": {"cell": {"a": 5.781, "b": 8.685, "c": 6.302}, "sites": [["Li", "4c", 0, 0.3383, 0.25], ["Mn", "4a", 0, 0, 0], ["V", "4c", 0, 0.6442, 0.25], ["O", "8f", 0, 0.2445, 0.5296], ["O", "8g", 0.2372, 0.5195, 0.25]], "relaxed_in": "r²SCAN+U (U = 1.7 eV on Mn and 1 eV on V)", "before_relaxation": {"source": "a measured one from the Crystallography Open Database", "space_group": "Cmcm", "cell": {"a": 5.764, "b": 8.742, "c": 6.363}, "sites": [["Li", "4c", 0, 0.3363, 0.25], ["Mn", "4a", 0, 0, 0], ["V", "4c", 0, 0.6434, 0.25], ["O", "8f", 0, 0.246, 0.5323], ["O", "8g", 0.2405, 0.5202, 0.25]]}}, "values": {"formation_energy_eV_per_atom": -2.382, "energy_above_hull_meV_per_atom": 0, "band_gap_eV": 2.49, "gap_is_direct": false, "least_direct_gap_eV": 2.58, "density_g_per_cm3": 3.71, "volume_Å3_per_atom": 11.3, "magnetic_order": "antiferromagnetic", "kind_of_order_is_decided_in_this_method": true, "net_moment_μB_per_formula_unit": 0.0, "dimensions_of_bonding": 3, "is_polar": false, "nearest_neighbours_Å": {"V–O": 1.69, "Li–O": 1.94, "Mn–O": 2.13}, "neighbours": {"Li": "4 O (2 at 1.94 and 2 at 2.09 Å) [LiO₄, with angles of 82, 108 and 130°]", "Mn": "6 O (2 at 2.13 and 4 at 2.20 Å) [MnO₆ octahedron]", "V": "4 O (2 at 1.69 and 2 at 1.75 Å) [VO₄ tetrahedron, angles 103 to 111°]", "O1": "1 V at 1.69 Å, 1 Li at 1.94 Å and 1 Mn at 2.13 Å", "O2": "1 V at 1.75 Å, 1 Li at 2.09 Å and 2 Mn at 2.20 Å"}, "shortest_distances_of_other_pairs_Å": {"Li–V": 2.66, "Mn–Mn": 3.15, "Li–Mn": 3.33, "Mn–V": 3.47}, "lowest_mixture_of_other_formulas": [{"formula": "Mn3V2O8", "space_group": "Cmce", "share_of_atoms": 0.619, "formation_energy_eV_per_atom": -2.3, "structure_is_from": "the Materials Project"}, {"formula": "Li3VO4", "space_group": "Pmn2_1", "share_of_atoms": 0.381, "formation_energy_eV_per_atom": -2.5, "structure_is_from": "the Materials Project"}], "energy_above_that_mixture_meV_per_atom": -5}, "measured": ["Measured at 297 K: a = 5.764 Å, b = 8.742 Å and c = 6.363 Å (Sugahara et al., Acta Crystallographica E, 2003; COD 2202307). The relaxed volume is 1.3% smaller. In the measured cell, the relaxed fractional coordinates put every atom within 0.03 Å of its measured place.", "Measured: volume 11.45 Å³/atom (297 K, diffraction)."], "notes_on_the_results": {"notes": ["Through its 4 O, Li shares an edge with 1 V, and corners with 6 Mn and 2 V. Through its 6 O, Mn shares edges with 2 Mn, and corners with 6 Li and 6 V. Through its 4 O, V shares an edge with 1 Li, and corners with 2 Li and 6 Mn.", "Another structure of this formula, one from the Materials Project in space group Pnma, lies 15 meV per atom above the crystal.", "The relaxed crystal is itself among the listed phases, one from the Materials Project, and the Materials Project or the COD lists a sample in its space group.", "Occupations of the d shells' natural orbitals, out of 1 for each spin, with U = 1.7 eV on Mn and 1 eV on V: Mn, majority 0.99 × 3, 0.98, 0.97 and minority 0.10, 0.09, 0.03 × 3; V, 0.36, 0.34 × 2, 0.30, 0.28 in both spins."]}, "run_times": {"relaxation_and_ground_state": ["r²SCAN+U single point, 10 runs (spin-polarised): from 8 s (14 atoms, 60 k-points) to 71 s (28 atoms, 120 k-points) on 4 vCPUs, summing to 3.5 min.", "r²SCAN+U single point, 4 runs (spin-polarised): from 5 s to 10 s (both of those: 28 atoms, 32 k-points, light settings) on 16 vCPUs (AMD EPYC), summing to 28 s.", "r²SCAN+U relaxation, 2 runs (spin-polarised): 34 s (14 atoms, 60 k-points, 7 steps) and 83 s (28 atoms, 120 k-points, 6 steps) on 4 vCPUs.", "r²SCAN+U single point with band energies (28 atoms, 120 k-points, bands at 73 k-points, spin-polarised): 23 s on 16 vCPUs (AMD EPYC).", "r²SCAN+U single point with band energies (28 atoms, 120 k-points, bands at 28 k-points, spin-polarised): 4 s on one H100 GPU.", "Together these used 35 vCPU-minutes and 4 s of an H100."]}}